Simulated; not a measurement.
{"series": "Ti(cyclo[CCHCHCHCH])(N(CH3)2)3* → Ti(N(CH3)2)3* + cyclo[CCHCHCHCH]*, on the clean faces of conductors", "what_changes": "the face", "about": "These values are gathered from the members' own records, and the series may have further members that aren't given here. A pair of members is compared in the methods that have both. The methods disagree on it if two put it in opposite orders, each by more than any stated margin, and it's otherwise too close to tell if one is within that margin. Signs are counted likewise. A percentage is null where the mean size is within the margin. Agreement between methods doesn't show that they're right.", "quantities": [{"quantity": "the reaction's energy, in eV", "methods_and_checks": ["Plane-wave PAW DFT. rev-vdW-DF2 made the structures and vibrations, from starts that learned potentials proposed, and r²SCAN+rVV10, optB88-vdW and RPBE are single points on those structures. optB88-vdW is close kin to rev-vdW-DF2, so their agreement shows little, and RPBE has no dispersion, so it binds large fragments too weakly. A star marks what is adsorbed. Each fragment is alone in its cell on a clean face, where a film that grows is crowded and rough. Energies are electronic, with no zero-point energy unless they say so. Against 9 binding energies of H, O and small molecules on Ru, Rh and Ir, derived from measurements, the mean absolute error was 0.33 eV (29% of the mean size) in rev-vdW-DF2, 0.49 (43%) in r²SCAN+rVV10, 0.33 (29%) in optB88-vdW and 0.29 (25%) in RPBE. In rev-vdW-DF2, all of them were too strong. RPBE's error is mostly that of NH₃ and two alkanes, which it binds too weakly or not at all. In rev-vdW-DF2, 7 differences between them of over 0.2 eV (0.61 on average) were 25% off, and 100% had the right sign. So rev-vdW-DF2 missed our pass mark (0.2 eV and 25%, with differences under 50% off and 85% right in sign). Trends between faces are barely tested. No measured case had a halogen, a precursor or a large ligand, or was on Mo or a compound. In all 26 whole reactions that were checked against tabulated enthalpies (of metal halides, carbonyls and RuO₄), all four methods put the way from the gaseous precursor to the film too far uphill, by a mean 1.6 to 1.9 eV a molecule (47% to 57% of the mean size). Their spread doesn't show this error, and how it's shared among the steps is unknown."], "members": [{"member": "Al₃Ti(110)", "rev-vdW-DF2": -0.43, "r²SCAN+rVV10": -0.5, "optB88-vdW": -0.39, "RPBE": -0.52}, {"member": "C49-TiSi₂(021)", "rev-vdW-DF2": -0.38, "r²SCAN+rVV10": -0.35, "optB88-vdW": -0.19, "RPBE": -0.02}, {"member": "C54-TiSi₂(111)", "note": "Ti(cyclo[CCHCHCHCH])(N(CH3)2)3* moves an atom of the slab by 0.86 Å, so it doesn't simply lie on the face as that was cut. cyclo[CCHCHCHCH]* moves an atom of the slab by 1.14 Å, so it doesn't simply lie on the face as that was cut.", "rev-vdW-DF2": -0.19, "r²SCAN+rVV10": -0.13, "optB88-vdW": -0.13, "RPBE": 0.04}, {"member": "C54-TiSi₂(131)", "note": "Ti(cyclo[CCHCHCHCH])(N(CH3)2)3* has a ring that lies on the slab, and holds its Ti by only one carbon, so it's well on the way to splitting.", "rev-vdW-DF2": -1.97, "r²SCAN+rVV10": -2.04, "optB88-vdW": -1.93, "RPBE": -2.11}, {"member": "TiN(100)", "r²SCAN+rVV10": 0.93, "optB88-vdW": 0.94, "RPBE": 0.79}, {"member": "TiSi(210)", "note": "Ti(cyclo[CCHCHCHCH])(N(CH3)2)3* has a ring that lies on the slab, and holds its Ti by only one carbon, so it's well on the way to splitting.", "rev-vdW-DF2": -0.54, "r²SCAN+rVV10": -0.56, "optB88-vdW": -0.51, "RPBE": -0.48}, {"member": "γ-TiAl(110)", "rev-vdW-DF2": -0.61, "r²SCAN+rVV10": -0.64, "optB88-vdW": -0.46, "RPBE": -0.27}]}, {"quantity": "the barrier, as the rise from the reactants to the highest of them, the top and the products, in eV"}]}